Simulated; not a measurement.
{"formula": "Hf2FeCo2IrAl2", "space_group": "P-4m2", "property": "magnetocrystalline anisotropy and orbital moments", "method": {"name": "r²SCAN with spin–orbit coupling, in the projected form, by second variation, summed by tetrahedra", "program": "dft", "known_error": "On 20 ferromagnetic metals in our tests, given their measured structures and orders, it had the measured easy direction for 16 and the anisotropy constant within a factor of two for 10, but another order can reverse its sign. r²SCAN has no unique form for spins that can tilt. On 60 random magnets with small cells, in the DFT code but with smearing, older PAW data and coarser k-meshes, the spin–orbit part in its multicollinear form, which we trust less, differed from the projected form's by a median of 21%, and had the other sign for 6. In the projected form, second variation came within 10% of self-consistent runs for 56 of the 58 of those that had both."}, "notes": ["With so heavy an element, second variation can be a third off a self-consistent result.", "The anisotropy is for 0 K, and includes the dipolar energy. We haven't tested the orbital moments against measurements.", "The remaining notes are on the crystal's structure and ground state.", "r²SCAN puts the magnetic metals Cr, Fe and Co too low in energy beside many of their compounds, so one that has been made can seem unstable, most of all where that element is among its competing phases.", "r²SCAN can give a metal moments that are too large, or that the real one lacks, and can choose the wrong order."], "caution": "The crystal's structure or ground state is in some doubt; see the notes after the results.", "structure": {"cell": {"a": 4.299, "c": 6.139}, "sites": [["Hf", "2g", 0, 0.5, 0.2404], ["Fe", "1a", 0, 0, 0], ["Co", "1b", 0.5, 0.5, 0], ["Co", "1d", 0, 0, 0.5], ["Ir", "1c", 0.5, 0.5, 0.5], ["Al", "2g", 0, 0.5, 0.7554]], "relaxed_in": "r²SCAN", "starting_structure": "a calculated one from the Open Quantum Materials Database"}, "values": {"anisotropy_constant_MJ_per_m3": 0.27, "anisotropy_energy_meV_per_magnetic_atom": 0.064, "easy_axis": "[1 −1 0]", "hard_axis": "[110]", "direction_is_clear_of_the_k_point_error": false, "orbital_moments_μB": {"spins along [1 −1 0]": {"Fe": 0.017, "Co1": 0.038, "Co2": 0.044, "Ir": 0.012}, "spins along c": {"Fe": 0.014, "Co1": 0.036, "Co2": 0.043, "Ir": 0.011}}}, "ground_state": {"method": "r²SCAN", "program": "dft", "energy_above_hull_meV_per_atom": 51, "magnetic_order": "antiferromagnetic", "kind_of_order_is_decided_in_this_method": false}, "notes_on_the_results": {"notes": ["In the calculated order, spins are opposed in half of the Co1–Fe pairs at 3.04 Å and in none of the Co2–Fe pairs at 3.07 Å. An element's sites are numbered as they come in the structure. The real crystal's pattern can be another.", "Spin–orbit coupling is added to the collinear state by second variation. In r²SCAN the spin moments within atomic spheres are Fe ±1.18, Co1 ±1.04, Co2 ±1.27, Ir ±0.10 μB. The magnetic atoms are taken to be those of Fe, Co1 and Co2.", "The easiest direction comes out as [1 −1 0]. Spins along c cost 0.064 meV per magnetic atom more, and along [110], the hardest, 0.924. The barrier between the first two is K = 0.271 MJ/m³, to within about 0.202 from the k-points and how they are summed. K is too near its error, so which direction is easier isn't settled. The order has less symmetry than the crystal, and these directions are for one of its domains.", "In meV per magnetic atom, the energy along c less that along [1 −1 0] is made of +0.052 from spin–orbit coupling in second variation with smearing, +0.013 from removing the smearing and −0.001 from the dipolar fields between the atoms (without a sample's shape). Half the change in each element's spin–orbit energy is Hf +0.008, Fe +0.028, Co −0.006, Ir +0.005, Al +0.001. That splits what two elements cause together equally between them, and would add up to the first part if second order were exact.", "Orbital moments are means over a site's atoms, projected on orthogonalised (Löwdin) atomic orbitals, in second variation, and positive where parallel to the atom's spin.", "The dipolar part is summed over the spin density of the run without spin–orbit coupling. It leaves out each atom's field on itself, taking an atom to be all the points that lie nearest to it.", "In its projected form, r²SCAN sees the spin density only along the direction that is being tested, so a tilt of the spins away from that direction has no exchange field.", "The finest k-mesh has 5,832 points. The directions' energies are summed on it by tetrahedra, which have no smearing but converge more slowly with the k-mesh. The density, the spin and orbital moments and the elements' shares have a Gaussian smearing of 0.1 eV. The PAW data and the cutoff, of 627 eV, are the defaults of the DFT code.", "The remaining notes are on the crystal's structure and ground state.", "The magnetic order is undecided, since the lowest states are too close to rank with confidence.", "In its magnetic order, a distortion strains the crystal by up to 0.7%, which is averaged out in the structure that is given."]}, "run_times": {"this_property": ["r²SCAN single point (16 atoms, 216 k-points, spin-polarised): 76 s on 16 vCPUs (Intel Xeon).", "NumPy and SciPy, dipolar sum over the spin density: 4 s on 16 vCPUs (Intel Xeon).", "r²SCAN single point with force-theorem magnetic anisotropy, continued from the converged state, 2 runs (16 atoms, 216 k-points, spin-polarised): 8.4 min (1,728-point k-mesh for the non-self-consistent bands) and 19 min (5,832-point k-mesh for the non-self-consistent bands) on 16 vCPUs (Intel Xeon).", "Together these used 7.7 vCPU-hours."]}}